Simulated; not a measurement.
{"formula": "Sr4OCl6", "space_group": "P6_3mc", "property": "dielectric response", "method": {"name": "r²SCAN perturbation theory for the field, and r²SCAN+rVV10 finite displacements for the vibrations, at 0 K", "program": "dft", "known_error": "In our tests against measurements, in r²SCAN, electronic permittivities of main-group and closed-shell compounds were typically 4% too high (65 crystals), and static ones under 20 were 4% off (85, mostly measured at room temperature)."}, "notes": ["The indices and the reflectance, at normal incidence, hold well below the gap and above the vibrations, and the polarisability is by Clausius and Mossotti's relation. A single permittivity is a mean over directions, and the single index and the reflectance follow from the mean electronic permittivity. The principal indices are listed lowest first, and the birefringence is their spread.", "Tensors have x along a and y in the plane of a and b, and a Born tensor is that of the atom at its site's listed position, with a row for each direction of the field. An element's sites are numbered in the structure's order.", "The listed frequencies are harmonic, at Γ and transverse, with each degenerate set given once. Stability away from Γ wasn't calculated.", "The static permittivity is for a cell that keeps its shape, so it leaves out any part from a piezoelectric strain.", "The remaining notes are on the crystal's structure and ground state.", "The gap of a halide in r²SCAN+rVV10 is typically 25 to 35% too narrow, by our tests."], "values": {"static_permittivity": 7.62, "electronic_permittivity": 2.95, "ionic_permittivity": 4.66, "refractive_index": 1.72, "principal_refractive_indices": [1.716, 1.716, 1.725], "birefringence": 0.009, "reflectance_below_the_gap": 0.07, "electronic_polarisability_Å3_per_formula_unit": 26.0, "static_permittivity_tensor": [[7.62, 0, 0], [0, 7.62, 0], [0, 0, 7.6]], "electronic_permittivity_tensor": [[2.94, 0, 0], [0, 2.94, 0], [0, 0, 2.97]], "born_charges_e": [{"site": "Sr1", "mean": 2.44, "tensor": [[2.25, 0, 0], [0, 2.25, 0], [0, 0, 2.82]]}, {"site": "Sr2", "mean": 2.43, "tensor": [[2.46, 0, -0.12], [0, 2.47, 0.07], [-0.12, 0.07, 2.37]]}, {"site": "O", "mean": -2.36, "tensor": [[-2.35, 0, 0], [0, -2.35, 0], [0, 0, -2.4]]}, {"site": "Cl1", "mean": -1.22, "tensor": [[-1.13, -0.21, -0.1], [-0.21, -1.37, 0.06], [-0.1, 0.06, -1.15]]}, {"site": "Cl2", "mean": -1.24, "tensor": [[-1.23, 0.08, -0.04], [0.08, -1.14, 0.02], [-0.04, 0.02, -1.36]]}], "infrared_active_frequencies_cm-1": [78, 96, 105, 119, 129, 140, 148, 155, 159, 159, 162, 180, 182, 204, 219, 381, 390], "permittivity_that_each_adds": [0.01, 0.49, 0.09, 0.46, 0.45, 0.02, 1.0, 0.13, 0.71, 0.29, 0.3, 0.04, 0.05, 0.01, 0.14, 0.17, 0.29], "other_optical_frequencies_cm-1": [58, 72, 78, 80, 81, 86, 102, 111, 117, 122, 138, 138, 146, 157, 163, 168, 177, 186, 193, 205, 213, 216, 225, 384, 393], "highest_polar_longitudinal_frequency_cm-1": 425}, "structure": {"cell": {"a": 9.436, "c": 7.162}, "sites": [["Sr", "2b", "1/3", "2/3", 0], ["Sr", "6c", 0.1964, 0.8036, 0.4313], ["O", "2b", "1/3", "2/3", 0.3271], ["Cl", "6c", 0.1401, 0.8599, 0.0387], ["Cl", "6c", 0.4672, 0.5328, 0.7196]], "relaxed_in": "r²SCAN+rVV10", "starting_structure": "a measured one from the Crystallography Open Database"}, "ground_state": {"method": "r²SCAN+rVV10", "program": "dft", "energy_above_hull_meV_per_atom": 0, "magnetic_order": "none"}, "notes_on_the_results": {"notes": ["Of the 4.66 that the ions add to the mean permittivity, 1.00 comes from the vibration at 148 cm⁻¹ (kinetic energy 71% Cl and 29% Sr), 0.71 from that at 159 cm⁻¹ (75% Cl and 25% Sr) and 0.49 from that at 96 cm⁻¹ (90% Cl). The polar vibrations' mean frequency, weighted by what each adds and taken over inverse squares, is 141 cm⁻¹.", "The lowest optical vibration's kinetic energy is 77% Sr and 23% Cl, and the highest one's 93% O."]}, "run_times": {"this_property": ["r²SCAN+rVV10 finite-difference Γ-point phonons with their ground state (22 atoms, 36 k-points): 2.8 min on 16 vCPUs (AMD EPYC).", "r²SCAN DFPT permittivity and Born charges with their ground state (22 atoms, 36 k-points, further k-points of its own for the field's response): 23 s on 16 vCPUs (AMD EPYC).", "Together these used 51 vCPU-minutes."]}}